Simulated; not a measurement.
{"title": "HF breaking the last Si–O back bond of (*O)SiF₃, with a second HF as the proton's relay, on amorphous SiO₂ with 4.1 OH per nm² (after 2 HF), at site 3", "sort": "cleavage of the last back bond", "process": "chemical etching, by neutral molecules or atoms in a vacuum, with no ions, light or solvent", "equation": "(*O)SiF₃ + HF(g) + HF(g) → *OH + HF(g) + SiF₄(g)", "notation": "A star marks an atom that is bound to the rest of the solid, a dot a dangling bond, and (g) one molecule or atom in the gas.", "surface": "amorphous SiO₂ with 4.1 OH per nm². On the reacting Si atom, F took the place of OH. The surface had already been through (*O)₃SiF + HF(g) → (*O)₂SiF₂ + *OH. Then came (*O)₂SiF₂ + HF(g) → (*O)SiF₃ + *OH. Each earlier step gave the lowest such product that a search found, whatever its barrier. The values are those of this slab's site 3 alone, and a glass's other sites can differ widely, even with the same formula.", "molecules": ["HF, hydrogen fluoride"], "series": [{"series": "A molecule breaks one of a surface atom's bonds (the etchant: HF; the surface: amorphous SiO₂ with 4.1 OH per nm²; the site: 3; the bond: to *O (a back bond); the atom's end groups: F₃; the atom's bonds to the solid: 1; the earlier steps: 2 × HF)", "what_changes": "the proton's relay", "here": "HF"}, {"series": "A molecule breaks one of a surface atom's bonds (the etchant: HF; the proton's relay: HF; the atom's end groups: F₃; the atom's bonds to the solid: 1; the earlier steps: 2 × HF; the kind of bond: one to the solid)", "what_changes": "the surface and its site", "here": "amorphous SiO₂ with 4.1 OH per nm²; site 3; (*O)SiF₃; bond to *O (a back bond)"}, {"series": "A molecule breaks one of a surface atom's bonds (the etchant: HF; the proton's relay: HF; the surface: amorphous SiO₂ with 4.1 OH per nm²; the site: 3; the atom's end groups at first: F; the kind of bond: one to the solid; the earlier steps' gas: HF)", "what_changes": "the number of earlier steps on that atom", "here": "2, (*O)SiF₃, bond to *O (a back bond)"}], "method": {"slab": "The slab was cut from a glass that the learned potential PET-MAD-S 1.6 quenched from the melt, and that r²SCAN+rVV10 relaxed to zero stress. Its lower part is held, and the cut bonds there are capped with H or OH. That potential chose which silanols to condense, and annealed the top, and r²SCAN+rVV10 then chose among several forms. For this record DFT relaxed all but the 34 held atoms of the slab's 104 (Si₂₉H₁₃O₅₉F₃), in a periodic cell of 12.05 by 12.04 Å at 91° (1.45 nm²) that is 27.5 Å high.", "dft": "Plane-wave PAW DFT, with a cutoff of 570 eV (around which the plane waves fade out), the Γ point alone, Gaussian smearing of 0.01 eV and a dipole correction. Each gas is one molecule in a box, at the same cutoff. Structures were converged on r²SCAN+rVV10's own forces, to 0.03 eV/Å unless a doubt says otherwise, by our optimiser, in which a learned potential only chooses the next point. Each energy is then a single point with a search for lower electronic states, magnetic ones included. The values in HSE06-D3(BJ), rev-vdW-DF2, RPBE and ωB97M-V are such single points on r²SCAN+rVV10's structures, and not those methods' own minima or saddles. RPBE has no dispersion term, so can put a state that dispersion binds, as it does a large adsorbed molecule, far too high.", "search": "Paths were searched with the potential PET-MAD (PET-MAD-S 1.6, learned from r²SCAN without spin), with D3(BJ) added. From 1 choice of reacting atoms it relaxed 230 poses with the bonds half made, tried to climb from 29 of them to saddles, and drove the bonds from 16 other starts, and found 42 paths, repeats included. 5 of the lowest paths were then tried in DFT. Each saddle has a negative curvature in DFT, and was followed down on both sides. A lower path, or another reaction altogether, may exist. Any barrier between the gas and the path's start wasn't searched for in DFT. Beside those counts, a second search from 40 new starts, with another learned potential, offered DFT one further path. The lowest product was also sought by a second search, from new starts. Adsorbed forms were then sought again, by 236 relaxations on PET-MAD, this time also keeping those in which a proton passes to a base. DFT relaxed none of the new forms. ", "clusters": "A value “on a cluster” is the slab's in ωB97M-V, plus the named method's less ωB97M-V's on H5F5OSi2, which is cut from each structure around the reacting atoms, with H on its 3 cut bonds. A gas is its own cluster. Those runs are the DFT code's, all-electron and scalar-relativistic, with the functionals in x2c-TZVPPall with added diffuse functions, and with no counterpoise correction. CCSD(T) is on restricted Hartree–Fock orbitals, with a frozen core and frozen natural orbitals, in x2c-TZVPPall, and MP2 adds the step to x2c-QZVPPall with diffuse functions, without extrapolating. Whatever the cluster leaves out, such as most of a molecule's binding by dispersion, stays the hybrid's. As a test of the cut, the change from r²SCAN+rVV10 to ωB97M-V in the barrier differs by 0.12 eV between cluster and slab, or 11% of that value. The lowest product has a cluster of its own, around its reacting atoms and any other changed bonds, which is cut from the surface before the step too. No test of that cut is given.", "zero_point_terms": "They are harmonic, from the vibrations of 10 atoms at and around the reacting bonds, with all the others held.", "warnings": "The optimiser's points go through the program's interface for dynamics, which can warn of a trajectory's energy whenever the search jumps to an unrelated structure. A real change of electronic state at a given structure shows against its single point, and is then listed as a doubt."}, "known_errors": ["Where 17 saddles from the same search were set against experiments, mostly for small molecules on silicon and metals, r²SCAN+rVV10's energy from the gas was off by 0.38 eV on average (70% of their mean size), and too low in 16. Against seven measured activation energies of eliminations from silanes, halodisilanes and germanes in the gas, r²SCAN+rVV10 with zero-point terms was off by 0.18 eV on average (8%), and missed our mark on the changes between like reactions (0.28 eV off, or about 100% of their mean size). On those molecules ωB97M-V (7%) and CCSD(T) (5%) met our marks. The highest step of one atom's removal didn't predict the measured activation energies of eight whole etches of Si and SiO₂, and missed our mark. Three of those, all by halogens or their atoms, had a stage for which no path to a stable product was found, and the other five were off by 0.8 eV on average (about 80%).", "In a random 44 steps with a whole barrier, a harder search from another seed moved that by a mean 0.04 eV (3%), and lowered no highest saddle by over 0.05 eV, but in two it found only a barrier 0.3 or 0.5 eV (5 or 48%) higher. Of eight with a partial or stray path, it lowered one by 1.05 eV (75% of those barriers' mean). Of 11 with no barrier, it gave a saddle in one. ", "Energies are electronic ones, extrapolated to no smearing, with no zero-point, thermal or entropy terms and no spin–orbit coupling. They hold for this slab and coverage, and the slab's size wasn't varied for this case.", "A lower adsorbed form may still lie nearby. ", "A surface that earlier steps prepared may not be in its lowest form. "], "doubts": ["This is one patch of 1.5 nm² of one glass, whose sites differ from each other and from other patches'. It has strained small rings, and hollows about 5 Å deep.", "Some of these results are doubtful; see the notes after them."], "reacting_bonds": {"mechanism_searched": "The reacting Si atom gains F, and the O atom from which it parts gains H. The proton goes by way of a second HF, which takes it and gives up one of its own.", "site_and_mechanism": "by a relay", "bonds_to_form": ["Si79–F105", "F107–H106", "O80–H108"], "bonds_to_break": ["F105–H106", "F107–H108", "Si79–O80"]}, "outcome": "Two saddles were found on the path. The step's largest rise is from the adsorbed complex to the products apart. ", "values": [{"quantity": "barrier", "definition": "The energy of saddle 1 less that of the adsorbed complex. It's the path's largest rise from a minimum to a later saddle. The path itself starts 0.71 eV above the latter, and no barrier between those two was calculated.", "eV": {"r²SCAN+rVV10": 1.12, "CCSD(T) on a cluster": 1.37, "HSE06-D3(BJ)": 1.28, "rev-vdW-DF2": 1.19, "RPBE": 1.41, "ωB97M-V": 1.24}, "agreement": "The slab's 4 methods with dispersion span 0.16 eV, or 14% of r²SCAN+rVV10's value.", "zero_point_term_to_add_eV": {"r²SCAN+rVV10": -0.08}}, {"quantity": "saddle's energy from the gas", "definition": "The energy of saddle 1 less that of the reactants apart. It's negative where the saddle lies below the gas's level.", "eV": {"r²SCAN+rVV10": -0.27, "CCSD(T) on a cluster": 0.19, "HSE06-D3(BJ)": 0.0, "rev-vdW-DF2": -0.11, "RPBE": 0.63, "ωB97M-V": 0.02}, "agreement": "The slab's 4 methods with dispersion lie on both sides of zero, and span 0.29 eV, or 107% of r²SCAN+rVV10's value. RPBE, without dispersion, has the opposite sign to r²SCAN+rVV10. CCSD(T) on a cluster has the opposite sign to r²SCAN+rVV10.", "zero_point_term_to_add_eV": {"r²SCAN+rVV10": 0.08}}, {"quantity": "reverse barrier", "definition": "The energy of saddle 1 less that of the path's end. It's the largest such rise on the way back from the path's end.", "eV": {"r²SCAN+rVV10": 0.78, "CCSD(T) on a cluster": 1.04, "HSE06-D3(BJ)": 0.92, "rev-vdW-DF2": 0.85, "RPBE": 1.28, "ωB97M-V": 0.92}, "agreement": "The slab's 4 methods with dispersion span 0.14 eV, or 18% of r²SCAN+rVV10's value.", "zero_point_term_to_add_eV": {"r²SCAN+rVV10": -0.11}}, {"quantity": "largest rise", "definition": "Each method's own largest rise from one state to a later one, between the reactants and the products, among the states that it calculated. In r²SCAN+rVV10 it's from the adsorbed complex to the products apart.", "eV": {"r²SCAN+rVV10": 1.36, "CCSD(T) on a cluster": 1.37, "HSE06-D3(BJ)": 1.3, "rev-vdW-DF2": 1.23, "RPBE": 1.41, "ωB97M-V": 1.24}, "agreement": "The slab's 4 methods with dispersion span 0.13 eV, or 10% of r²SCAN+rVV10's value.", "zero_point_term_to_add_eV": {"r²SCAN+rVV10": -0.09}}, {"quantity": "adsorption energy", "definition": "The energy of the adsorbed complex less that of the reactants apart. It's negative where the gas binds, before it reacts. Only places near the reacting sites were searched.", "eV": {"r²SCAN+rVV10": -1.4, "CCSD(T) on a cluster": -1.18, "HSE06-D3(BJ)": -1.28, "rev-vdW-DF2": -1.3, "RPBE": -0.78, "ωB97M-V": -1.21}, "agreement": "The slab's 4 methods with dispersion agree on the sign, and span 0.19 eV, or 14% of r²SCAN+rVV10's value. RPBE, without dispersion, has the same sign as r²SCAN+rVV10.", "zero_point_term_to_add_eV": {"r²SCAN+rVV10": 0.15}}, {"quantity": "reaction energy", "definition": "The energy of the products apart less that of the reactants apart. It's negative where the step releases energy. The surface after was relaxed from this path's end, and may not be in its lowest form.", "eV": {"r²SCAN+rVV10": -0.04, "CCSD(T) on a cluster": 0.0, "HSE06-D3(BJ)": 0.02, "rev-vdW-DF2": -0.07, "RPBE": -0.33, "ωB97M-V": 0.0}, "agreement": "The slab's 4 methods with dispersion lie on both sides of zero, and span 0.09 eV. RPBE, without dispersion, has the same sign as r²SCAN+rVV10.", "zero_point_term_to_add_eV": {"r²SCAN+rVV10": 0.06}}, {"quantity": "reaction energy to the lowest product found", "definition": "The same equation's energy, to the lowest product of a separate search over sites and conformers, which a learned potential proposed and DFT relaxed. No path to that product is given. This case's series take this value. Its route or site: by a relay. In it O80 is bonded to H108 and Si75; H108 is bonded to O80. r²SCAN+rVV10 chose that product, and in RPBE the record's other one is lower.", "eV": {"r²SCAN+rVV10": -0.13, "CCSD(T) on a cluster": -0.1, "HSE06-D3(BJ)": -0.02, "rev-vdW-DF2": -0.11, "RPBE": -0.26, "ωB97M-V": -0.11}, "agreement": "The slab's 4 methods with dispersion agree on the sign, and span 0.11 eV, or 85% of r²SCAN+rVV10's value. RPBE, without dispersion, has the same sign as r²SCAN+rVV10."}, {"quantity": "reaction energy before anything leaves", "definition": "The energy of the path's end less that of the reactants apart.", "eV": {"r²SCAN+rVV10": -1.05, "CCSD(T) on a cluster": -0.85, "HSE06-D3(BJ)": -0.92, "rev-vdW-DF2": -0.96, "RPBE": -0.65, "ωB97M-V": -0.9}, "agreement": "The slab's 4 methods with dispersion agree on the sign, and span 0.15 eV, or 14% of r²SCAN+rVV10's value. RPBE, without dispersion, has the same sign as r²SCAN+rVV10.", "zero_point_term_to_add_eV": {"r²SCAN+rVV10": 0.18}}, {"quantity": "desorption energy of what leaves", "definition": "The energy of the products apart less that of the path's end. It includes the surface's relaxation afterwards, and no barrier to it was searched for.", "eV": {"r²SCAN+rVV10": 1.02, "CCSD(T) on a cluster": 0.85, "HSE06-D3(BJ)": 0.95, "rev-vdW-DF2": 0.89, "RPBE": 0.32, "ωB97M-V": 0.9}, "agreement": "The slab's 4 methods with dispersion agree on the sign, and span 0.13 eV, or 13% of r²SCAN+rVV10's value. RPBE, without dispersion, has the same sign as r²SCAN+rVV10.", "zero_point_term_to_add_eV": {"r²SCAN+rVV10": -0.12}}], "rate_constants": {"about": "log₁₀ of rates in s⁻¹ over one saddle at one site, by harmonic transition-state theory. Each takes its method's energies, and r²SCAN+rVV10's quantum vibrations of the atoms that the zero-point terms cover, with those under 50 cm⁻¹ raised to that. The spread is that of the methods with dispersion. It isn't the whole error, since tunnelling, other paths, anharmonic motion and the other atoms' entropy are left out. None is given where a barrier is too low for the theory, or from a molecule that the method binds by under 3kT. They haven't been checked against measurements, and aren't rates of growth or etching.", "tables": [{"of": "From the adsorbed complex over saddle 1. The molecule can desorb instead, so this doesn't rank gases by how readily they react. The products lie above this saddle, so the whole step can be far slower.", "rates": [{"celsius": 25, "log10_per_second": {"r²SCAN+rVV10": -5.9, "CCSD(T) on a cluster": -10.1, "HSE06-D3(BJ)": -8.6, "rev-vdW-DF2": -7.1, "RPBE": -10.8, "ωB97M-V": -7.8}, "spread_in_decades": 4.2}, {"celsius": 250, "log10_per_second": {"r²SCAN+rVV10": 1.5, "CCSD(T) on a cluster": -0.9, "HSE06-D3(BJ)": 0.0, "rev-vdW-DF2": 0.9, "RPBE": -1.2, "ωB97M-V": 0.4}, "spread_in_decades": 2.4}, {"celsius": 600, "log10_per_second": {"r²SCAN+rVV10": 5.5, "CCSD(T) on a cluster": 4.0, "HSE06-D3(BJ)": 4.6, "rev-vdW-DF2": 5.1, "RPBE": 3.8, "ωB97M-V": 4.8}, "spread_in_decades": 1.5}]}, {"of": "Backwards from the path's end over saddle 1. The molecule can desorb instead, so this doesn't rank gases by how readily they react.", "rates": [{"celsius": 25, "log10_per_second": {"r²SCAN+rVV10": 0.3, "CCSD(T) on a cluster": -4.1, "HSE06-D3(BJ)": -2.2, "rev-vdW-DF2": -1.0, "RPBE": -8.2, "ωB97M-V": -2.1}, "spread_in_decades": 4.4}, {"celsius": 250, "log10_per_second": {"r²SCAN+rVV10": 4.9, "CCSD(T) on a cluster": 2.5, "HSE06-D3(BJ)": 3.5, "rev-vdW-DF2": 4.2, "RPBE": 0.1, "ωB97M-V": 3.6}, "spread_in_decades": 2.4}, {"celsius": 600, "log10_per_second": {"r²SCAN+rVV10": 7.4, "CCSD(T) on a cluster": 5.9, "HSE06-D3(BJ)": 6.6, "rev-vdW-DF2": 7.0, "RPBE": null, "ωB97M-V": 6.6}, "spread_in_decades": 1.5}]}]}, "notes": ["Where two minima follow each other on the path, the saddle between them wasn't located. They can differ in conformation or in bonding.", "No saddle was located between intermediate 2 and the path's end. But a chain of 14 DFT points joins them, in steps of at most 0.45 Å for an atom and 0.15 Å for a bond, and in r²SCAN+rVV10 its top lies at -0.89 eV, against -0.27 eV for saddle 1."], "states": {"about": "All of these are r²SCAN+rVV10's, unless a key names another method. An atom's number is its place in the cell, and a bonded neighbour is any atom within about 1.3 times the sum of the covalent radii, which at a saddle can be a mere contact. Energies count from the surface before the step, with any arriving gas far away. An imaginary wavenumber is from DFT's curvature along a direction that the optimiser's model gave, so its size is a lower limit. Stiff vibrations are the harmonic ones above 1300 cm⁻¹, of the atoms around the reacting bonds alone. A slab's gap and edges are those of the whole thin slab at its k-points, surface states and underside included, so they aren't the material's own. Where a molecule has no bound empty level, its LUMO is a state of its box. The dipole is the whole cell's, and is positive where its positive end is on top.", "in_order": [{"state": "the surface before the step", "is": "a minimum", "lengths_Å": {"Si79–O80": 1.59}, "bonded_neighbours_Å": {"Si79": "F101 1.57, F100 1.57, F103 1.57, O80 1.59", "O80": "Si79 1.59, Si75 1.61"}, "bader_charges_e": {"Si79": 3.39, "O80": -1.67}, "gap_eV": {"r²SCAN+rVV10": 6.31, "HSE06-D3(BJ)": 7.44}, "band_edges_from_the_vacuum_eV": {"r²SCAN+rVV10": {"highest_filled": -8.31, "lowest_empty": -2.0}, "HSE06-D3(BJ)": {"highest_filled": -9.24, "lowest_empty": -1.8}}, "dipole_e_Å": -0.59, "angles_deg": {"Si79–O80–Si75": 150}}, {"state": "the first arriving gas", "is": "a molecule of HF", "lengths_Å": {"F105–H106": 0.92}, "stiff_vibrations_per_cm": [4095], "bonded_neighbours_Å": {"F105": "H106 0.92", "H106": "F105 0.92"}, "bader_charges_e": {"F105": -0.72, "H106": 0.72}, "homo_lumo_gap_eV": {"r²SCAN+rVV10": 9.73, "HSE06-D3(BJ)": 10.74}}, {"state": "the second arriving gas", "is": "a molecule of HF", "lengths_Å": {"F107–H108": 0.92}, "stiff_vibrations_per_cm": [4095], "bonded_neighbours_Å": {"F107": "H108 0.92", "H108": "F107 0.92"}, "bader_charges_e": {"F107": -0.72, "H108": 0.72}, "homo_lumo_gap_eV": {"r²SCAN+rVV10": 9.73, "HSE06-D3(BJ)": 10.74}}, {"state": "the adsorbed complex", "is": "a minimum off the path, the lowest that was found with the gas whole, which may lie at another site", "energy_eV": -1.4, "lengths_Å": {"F107–H106": 1.55, "F105–H106": 0.95, "F107–H108": 1.01, "H108–O70": 1.4, "F105–H99": 1.68}, "stiff_vibrations_per_cm": [2398, 3454], "bonded_neighbours_Å": {"O70": "H104 0.98, Si72 1.66", "H99": "O98 0.98", "F105": "H106 0.95", "H106": "F105 0.95", "F107": "H108 1.01", "H108": "F107 1.01"}, "bader_charges_e": {"O70": -1.46, "H99": 0.67, "F105": -0.76, "H106": 0.75, "F107": -0.78, "H108": 0.74, "sum over the atoms from the gas": -0.06}, "gap_eV": {"r²SCAN+rVV10": 6.38, "HSE06-D3(BJ)": 7.53}, "dipole_e_Å": -0.99}, {"state": "the path's start", "is": "a minimum", "energy_eV": -0.68, "lengths_Å": {"Si79–F105": 3.64, "F107–H106": 1.64, "O80–H108": 1.82, "F105–H106": 0.95, "F107–H108": 0.94, "Si79–O80": 1.61}}, {"state": "saddle 1", "is": "a saddle", "energy_eV": -0.27, "lengths_Å": {"Si79–F105": 1.84, "F107–H106": 1.15, "O80–H108": 1.26, "F105–H106": 1.15, "F107–H108": 1.1, "Si79–O80": 1.71}, "angles_deg": {"H106–F105–Si79": 114, "O80–Si79–F105": 85, "F105–H106–F107": 158, "H108–F107–H106": 86, "F107–H108–O80": 159, "Si79–O80–H108": 114}, "imaginary_wavenumber_per_cm": 685, "stiff_vibrations_per_cm": [1429, 1689, 2117], "bonded_neighbours_Å": {"Si79": "F100 1.57, F101 1.58, F103 1.64, F105 1.84, O80 1.71", "O80": "H108 1.26, Si75 1.67, Si79 1.71", "F105": "H106 1.15, Si79 1.84", "H106": "F105 1.15, F107 1.15", "F107": "H108 1.10, H106 1.15", "H108": "F107 1.10, O80 1.26"}, "bader_charges_e": {"Si79": 3.39, "O80": -1.6, "F105": -0.8, "H106": 0.73, "F107": -0.71, "H108": 0.7}, "gap_eV": {"r²SCAN+rVV10": 6.13, "HSE06-D3(BJ)": 7.27}, "dipole_e_Å": -0.76}, {"state": "intermediate 1", "is": "a minimum", "energy_eV": -0.91, "lengths_Å": {"Si79–F105": 1.62, "F107–H106": 0.99, "O80–H108": 1.02, "F105–H106": 2.88, "F107–H108": 1.46, "Si79–O80": 1.84}}, {"state": "saddle 2", "is": "a saddle", "energy_eV": -0.89, "lengths_Å": {"Si79–F105": 1.6, "F107–H106": 0.98, "O80–H108": 1.01, "F105–H106": 2.76, "F107–H108": 1.53, "Si79–O80": 1.93}, "angles_deg": {"H106–F105–Si79": 122, "O80–Si79–F105": 82, "F105–H106–F107": 85, "H108–F107–H106": 101, "F107–H108–O80": 173, "Si79–O80–H108": 112}, "imaginary_wavenumber_per_cm": 50, "stiff_vibrations_per_cm": [1331, 2830, 3095], "bonded_neighbours_Å": {"Si79": "F100 1.57, F105 1.60, F101 1.61, F103 1.64, O80 1.93", "O80": "H108 1.01, Si75 1.67, Si79 1.93", "F105": "Si79 1.60", "H106": "F107 0.98", "F107": "H106 0.98", "H108": "O80 1.01"}, "bader_charges_e": {"Si79": 3.39, "O80": -1.53, "F105": -0.86, "H106": 0.74, "F107": -0.76, "H108": 0.69}, "gap_eV": {"r²SCAN+rVV10": 6.12, "HSE06-D3(BJ)": 7.26}, "dipole_e_Å": -1.04}, {"state": "intermediate 2", "is": "a minimum", "energy_eV": -1.09, "lengths_Å": {"Si79–F105": 1.58, "F107–H106": 0.98, "O80–H108": 0.99, "F105–H106": 3.77, "F107–H108": 1.58, "Si79–O80": 2.12}}, {"state": "the path's end", "is": "a minimum", "energy_eV": -1.05, "lengths_Å": {"Si79–F105": 1.56, "F107–H106": 0.97, "O80–H108": 0.98, "F105–H106": 3.51, "F107–H108": 1.66, "Si79–O80": 2.74}, "stiff_vibrations_per_cm": [3125, 3462], "bonded_neighbours_Å": {"Si79": "F100 1.55, F105 1.56, F101 1.57, F103 1.58", "O80": "H108 0.98, Si75 1.61", "F105": "Si79 1.56", "H106": "F107 0.97", "F107": "H106 0.97", "H108": "O80 0.98"}, "bader_charges_e": {"Si79": 3.4, "O80": -1.49, "F105": -0.85, "H106": 0.74, "F107": -0.77, "H108": 0.67}, "gap_eV": {"r²SCAN+rVV10": 6.2, "HSE06-D3(BJ)": 7.33}, "dipole_e_Å": -0.81}, {"state": "the surface after the step", "is": "a minimum", "lengths_Å": {"O80–H108": 0.96}, "stiff_vibrations_per_cm": [3844], "bonded_neighbours_Å": {"O80": "H108 0.96, Si75 1.61", "H108": "O80 0.96"}, "bader_charges_e": {"O80": -1.44, "H108": 0.62}, "gap_eV": {"r²SCAN+rVV10": 6.27, "HSE06-D3(BJ)": 7.39}, "band_edges_from_the_vacuum_eV": {"r²SCAN+rVV10": {"highest_filled": -8.11, "lowest_empty": -1.84}, "HSE06-D3(BJ)": {"highest_filled": -9.04, "lowest_empty": -1.65}}, "dipole_e_Å": -0.46}, {"state": "the first leaving gas", "is": "a molecule of HF", "lengths_Å": {"F107–H106": 0.92}, "stiff_vibrations_per_cm": [4091], "bonded_neighbours_Å": {"H106": "F107 0.92", "F107": "H106 0.92"}, "bader_charges_e": {"H106": 0.72, "F107": -0.72}, "homo_lumo_gap_eV": {"r²SCAN+rVV10": 9.74, "HSE06-D3(BJ)": 10.74}}, {"state": "the second leaving gas", "is": "a molecule of SiF₄", "lengths_Å": {"Si79–F105": 1.56}, "bonded_neighbours_Å": {"Si79": "F103 1.56, F105 1.56, F101 1.56, F100 1.56", "F105": "Si79 1.56"}, "bader_charges_e": {"Si79": 3.4, "F105": -0.85}, "homo_lumo_gap_eV": {"r²SCAN+rVV10": 10.51, "HSE06-D3(BJ)": 11.53}}]}, "structures": {"about": "Positions in Å of the reacting groups and the atoms that hold them, with the vacuum along +z. The minima and saddles are r²SCAN+rVV10's. The slab is periodic in its plane, so two bonded atoms may be printed a cell apart.", "the path's start": "Si75 12.93 8.46 14.55; Si79 11.55 9.32 17.05; O80 12.27 8.28 16.05; F100 11.66 8.78 18.50; F101 10.06 9.60 16.68; F103 12.29 10.72 16.95; F105 9.43 6.41 17.58; H106 10.28 6.03 17.41; F107 11.88 5.82 17.13; H108 12.10 6.56 16.59", "saddle 1": "Si75 12.96 8.48 14.53; Si79 11.41 9.30 17.02; O80 12.27 8.21 16.02; F100 12.01 9.52 18.46; F101 9.95 9.82 16.70; F103 12.15 10.58 16.31; F105 10.58 7.79 17.68; H106 11.17 6.83 17.50; F107 11.98 6.15 17.05; H108 12.25 7.02 16.43", "saddle 2": "Si75 12.97 8.47 14.56; Si79 11.12 9.33 17.06; O80 12.32 8.17 16.06; F100 11.91 9.34 18.41; F101 9.85 10.31 17.21; F103 11.89 10.44 16.14; F105 10.22 8.00 17.09; H106 11.00 5.66 15.87; F107 11.80 5.73 16.44; H108 12.16 7.20 16.27", "the path's end": "Si75 12.97 8.45 14.63; Si79 11.34 9.65 18.20; O80 12.41 8.23 16.11; F100 12.56 8.89 18.78; F101 10.72 10.51 19.36; F103 11.74 10.70 17.10; F105 10.21 8.70 17.70; H106 10.83 5.68 16.03; F107 11.49 5.84 16.71; H108 12.13 7.33 16.37"}, "notes_on_the_results": {"doubts": ["The path's start lies 0.71 eV above the adsorbed complex. No path up to it was converged, so a higher saddle may lie there."]}, "run_times": ["r²SCAN+rVV10 relaxation, with the learned potential PET-MAD choosing the steps, 24 runs (100 to 108 atoms): 34 to 187 s each on 16 vCPUs (AMD EPYC, AMD EPYC 9755, Intel Xeon, Intel Xeon 6975P-C).", "r²SCAN+rVV10 single point, with a search for lower electronic states, 35 runs (100 to 108 atoms): 35 to 169 s each on 16 vCPUs (AMD EPYC, AMD EPYC 9755, Intel Xeon, Intel Xeon 6975P-C).", "search for the lowest product with the learned potential PET-MAD and D3(BJ), 4 runs (102 to 108 atoms): 415 to 661 s each on 16 vCPUs (AMD EPYC).", "r²SCAN+rVV10 relaxation of a molecule in the DFT code, with the learned potential PET-MAD choosing the steps, 6 runs (2 to 5 atoms): 11 to 61 s each on 8 vCPUs (AMD EPYC, Intel Xeon).", "r²SCAN+rVV10 single point of a molecule in the DFT code, with a search for lower electronic states, 6 runs (2 to 5 atoms): 13 to 51 s each on 8 vCPUs (AMD EPYC, Intel Xeon).", "relaxations with the learned potential PET-MAD and D3(BJ) (104 atoms): 628 s on 8 vCPUs (Intel Xeon).", "search for the step's paths with the learned potential PET-MAD and D3(BJ) (108 atoms): 9,070 s on 16 vCPUs (AMD EPYC).", "starts for a second search with the learned potential PET-MAD and D3(BJ) (108 atoms): 460 s on 8 vCPUs (Intel Xeon).", "searches for saddles and their ends with a learned potential, and not DFT (108 atoms): 80 s on one shared H100.", "single points on a second search's paths with the learned potential PET-MAD and D3(BJ) (108 atoms): 95 s on 4 vCPUs (Intel Xeon).", "r²SCAN+rVV10 search for saddles and their ends in the DFT code, with the learned potential PET-MAD choosing the steps (108 atoms): 3,724 s on 16 vCPUs (Intel Xeon).", "first guesses at the step's saddles with the learned potential PET-MAD and D3(BJ) (106 atoms): 455 s on 16 vCPUs (AMD EPYC).", "relaxations with a learned potential, and not DFT (101 atoms): 12 s on one shared H100.", "checks of the proposed structures with the learned potential PET-MAD and D3(BJ) (106 atoms): 44 s on 8 vCPUs (AMD EPYC).", "rev-vdW-DF2 single point, with a search for lower electronic states, 2 runs (101 to 104 atoms): 37 to 45 s each on 16 vCPUs (AMD EPYC).", "RPBE single point, with a search for lower electronic states, 2 runs (101 to 104 atoms): 24 to 38 s each on 16 vCPUs (AMD EPYC, Intel Xeon).", "HSE06-D3(BJ) single point, with a search for lower electronic states, 2 runs (101 to 104 atoms): 160 to 319 s each on 16 vCPUs (AMD EPYC, Intel Xeon).", "ωB97M-V single point, with a search for lower electronic states, 2 runs (101 to 104 atoms): 1,012 to 1,254 s each on 16 vCPUs (Intel Xeon).", "rev-vdW-DF2 single point of a molecule in the DFT code, with a search for lower electronic states, 4 runs (2 to 5 atoms): 9 to 34 s each on 8 vCPUs (AMD EPYC, Intel Xeon).", "RPBE single point of a molecule in the DFT code, with a search for lower electronic states, 4 runs (2 to 5 atoms): 6 to 10 s each on 8 vCPUs (AMD EPYC, Intel Xeon).", "HSE06-D3(BJ) single point of a molecule in the DFT code, with a search for lower electronic states, 4 runs (2 to 5 atoms): 10 to 21 s each on 8 vCPUs (AMD EPYC, Intel Xeon).", "ωB97M-V single point of a molecule in the DFT code, with a search for lower electronic states, 4 runs (2 to 5 atoms): 30 to 115 s each on 8 vCPUs (AMD EPYC, Intel Xeon).", "rev-vdW-DF2 single points on 5 structures in the DFT code, with a search for lower electronic states, 2 runs (108 atoms): 150 to 190 s each on 16 vCPUs (AMD EPYC).", "RPBE single points on 5 structures in the DFT code, with a search for lower electronic states, 2 runs (108 atoms): 96 to 106 s each on 16 vCPUs (AMD EPYC).", "HSE06-D3(BJ) single points on 5 structures in the DFT code, with a search for lower electronic states (108 atoms): 1,818 s on 16 vCPUs (Intel Xeon).", "ωB97M-V single points on 5 structures in the DFT code, with a search for lower electronic states (108 atoms): 2,662 s on 16 vCPUs (AMD EPYC).", "r²SCAN+rVV10 force constants by finite differences in the DFT code, 10 runs (101 to 108 atoms): 135 to 1,438 s each on 16 vCPUs (AMD EPYC, Intel Xeon).", "r²SCAN+rVV10 force constants by finite differences in the DFT code, 4 runs (2 to 5 atoms): 25 to 86 s each on 8 vCPUs (AMD EPYC, Intel Xeon).", "search for adsorbed complexes with the learned potential PET-MAD and D3(BJ), 4 runs (108 atoms): 625 to 930 s each on 16 vCPUs (AMD EPYC, Intel Xeon).", "r²SCAN+rVV10 search for a saddle and its ends in the DFT code, with the learned potential PET-MAD choosing the steps, 2 runs (108 atoms): 199 to 455 s each on 16 vCPUs (AMD EPYC, Intel Xeon).", "r²SCAN+rVV10 chain of points between two minima in the DFT code, with the learned potential PET-MAD choosing the steps (108 atoms): 322 s on 16 vCPUs (Intel Xeon).", "HSE06-D3(BJ) single points on 5 structures in the DFT code, with a search for lower electronic states (108 atoms): 77 s on one H100.", "ωB97M-V single points on 5 structures in the DFT code, with a search for lower electronic states (108 atoms): 131 s on one H100.", "single points of a molecule or a capped cluster in HSE06-D3(BJ), ωB97M-V, r²SCAN+rVV10, in a triple-zeta basis, in the DFT code, 10 runs (2 to 13 atoms): 3 to 18 s each on 8 vCPUs (AMD EPYC, Intel Xeon).", "CCSD(T) of a molecule or a capped cluster in a triple-zeta basis, with MP2 in a quadruple-zeta one, in the DFT code, 5 runs (9 to 13 atoms): 37 to 84 s each on 16 vCPUs (Intel Xeon).", "CCSD(T) of a molecule or a capped cluster in a triple-zeta basis, with MP2 in a quadruple-zeta one, in the DFT code, 5 runs (2 to 6 atoms): 4 to 11 s each on 8 vCPUs (AMD EPYC)."]}